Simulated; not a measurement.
{"formula": "Th2Zn2In", "space_group": "Cmmm", "property": "plasma frequency and Fermi velocity", "method": {"name": "r²SCAN", "program": "The DFT code and BoltzTraP2 26.3.1", "known_error": "In our tests on 28 metals, its plasma frequencies missed the measured ones by 13% in the median and were mostly too high, most of all in the magnets Fe and FeSn, at 1.7 and 2.6 times the measured."}, "notes": ["BoltzTraP2 interpolated the bands from 736 irreducible k-points. The sums over the Fermi surface are at 300 K, without spin–orbit coupling. The plasma frequency is Drude's, unscreened. All electrons are taken to have one mean free path λ, which isn't calculated. Correlations that make electrons heavier are left out."], "structure": {"cell": {"a": 4.545, "b": 14.434, "c": 3.701}, "sites": [["Th", "4i", 0, 0.1263, 0], ["Zn", "4j", 0, 0.2981, 0.5], ["In", "2c", 0.5, 0, 0.5]], "relaxed_in": "r²SCAN", "starting_structure": "a calculated one from the Alexandria database"}, "values": {"plasma_frequency_eV": 2.79, "rms_fermi_velocity_1e5_m_per_s": 3.25, "resistivity_times_mean_free_path_1e-16_ohm_m2": 22.8, "lowest_plasma_frequency_eV": 2.61, "highest_plasma_frequency_eV": 3.09, "resistivity_times_mean_free_path_along_best_axis_1e-16_ohm_m2": 17.7, "resistivity_times_mean_free_path_along_worst_axis_1e-16_ohm_m2": 28.6}, "ground_state": {"method": "r²SCAN", "program": "dft", "energy_above_hull_meV_per_atom": 0, "magnetic_order": "none"}, "notes_on_the_results": {"notes": ["The plasma frequency is 3.09 eV along c, 2.62 along a and 2.61 along b, with a root mean square of 2.79. On their own k-mesh, these sums have 0.68 states per eV and atom at the Fermi level.", "The resistivity times λ is 17.7 × 10⁻¹⁶ Ω m² along c, 25.0 along a and 28.6 along b, with a harmonic mean of 22.8."]}, "run_times": {"this_property": ["r²SCAN single point with band energies, 4 runs (5 atoms, 384 k-points): from 8 s (bands at 120 k-points) to 39 s (bands at 320 k-points) on 4 vCPUs, summing to 67 s.", "r²SCAN single point with band energies (5 atoms, 384 k-points, bands at 736 k-points): 4 s on 16 vCPUs (AMD EPYC).", "BoltzTraP2, band interpolation and Boltzmann transport, 3 runs (5 atoms, 4 bands): from 2 s (120 irreducible k-points) to 4 s (736 irreducible k-points) on 4 vCPUs (AMD EPYC), summing to 9 s.", "Together these used 6.1 vCPU-minutes."]}}